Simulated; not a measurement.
{"formula": "Cs3Tl3CuBr8", "space_group": "C2/m", "property": "refractive index and optical absorption", "method": {"name": "r²SCAN+rVV10 by independent particles, moved to HSE06's gap, without excitons, local fields, phonons or spin–orbit coupling", "program": "dft", "known_error": "We have no test on magnets, and in our tests on 54 other crystals with direct gaps over 1.2 eV, it missed the refractive index measured below the gap by 3% on average."}, "notes": ["The onsets share the error of HSE06's gap. In our tests on 44 magnetic insulators of 3d metals, HSE06 missed the measured gap, mostly an edge of absorption, by 0.7 eV on average, and was usually too wide.", "The remaining notes are on the crystal's structure and ground state.", "r²SCAN binds monovalent Cu in halides too weakly against divalent Cu and the metal, by 0.3 to 0.5 eV for each Cu atom in our tests against measurement. So it makes the real CuCl, CuBr and CuI unstable, and halides with less Cu too stable.", "Without a U, the gap in r²SCAN+rVV10 of a compound with moments on an open d shell can be several times too narrow.", "r²SCAN+rVV10 can choose the wrong magnetic order, or give one to a crystal that really has none."], "caution": "Some of these results are doubtful; see the notes after them.", "values": {"refractive_index_at_long_wavelengths": 1.83, "electronic_permittivity": 3.36, "refractive_index_at_589_nm": 1.9, "refractive_index_at_589_nm_by_polarisation": {"nearly perpendicular to the bc plane": 1.81, "at 4° from c": 1.95, "along b": 1.95}, "birefringence_at_long_wavelengths": 0.094, "birefringence_at_589_nm": 0.136, "abbe_number": null, "onset_of_direct_absorption_at_1_per_μm_eV": 2.07, "onset_above_band_gap_eV": 0.59, "onset_of_direct_absorption_at_10_per_μm_eV": 4.34, "direct_absorption_at_589_nm_per_μm": 1.9, "efficiency_of_an_ideal_solar_cell_0.5_μm_thick_by_direct_absorption_percent": 12.6}, "structure": {"cell": {"a": 15.636, "b": 9.873, "c": 9.274, "beta": 120.61}, "sites": [["Cs", "2a", 0, 0, 0], ["Cs", "4f", 0.25, 0.25, 0.5], ["Tl", "2d", 0, 0.5, 0.5], ["Tl", "4e", 0.25, 0.25, 0], ["Cu", "2b", 0, 0.5, 0], ["Br", "4i", 0.2345, 0, 0.7591], ["Br", "4i", 0.2605, 0, 0.2445], ["Br", "8j", 0.0049, 0.3247, 0.8174]], "relaxed_in": "r²SCAN+rVV10", "starting_structure": "a calculated one from the Alexandria database"}, "ground_state": {"method": "r²SCAN+rVV10", "program": "dft", "energy_above_hull_meV_per_atom": 100, "magnetic_order": "antiferromagnetic", "kind_of_order_is_decided_in_this_method": false}, "notes_on_the_results": {"notes": ["Every transition is moved up by 0.95 eV, which makes the least direct gap 1.49 eV, as in HSE06. That is also its band gap, to within 0.02 eV.", "The transition across r²SCAN+rVV10's least direct gap is forbidden or nearly so: its Kane energy 2|p|²/m is under 0.01 eV. The first transition at that point whose mean Kane energy is 1 eV or more lies 2.85 eV higher.", "Direct absorption that is under 1 per μm, but can still matter in a thick piece, begins at the least direct gap of 1.49 eV.", "Some polarisation reaches 1 per μm at 1.62 eV, and each has done so by 2.07 eV. But they don't all reach it at once until 4.89 eV.", "Up to 8 eV, the mean ε₂, smoothed by 0.1 eV, has peaks of 0.41 at 3.0 eV, 2.1 at 4.4 eV and 4.6 at 6.4 eV.", "Light of 589 nm lies above the direct gap, so the index there is the real part of a complex one, which we haven't tested and which can change fast with the wavelength. The mean index rises by 0.0553 from 656 to 486 nm, for an Abbe number of 16.2, which doesn't count, since the crystal absorbs at or near those wavelengths.", "Sunlight (AM1.5G) offers 29.6 mA/cm² above the band gap of 1.48 eV, of which a film 500 nm thick on a mirror, with no reflection at its front, absorbs 11.8. With only the radiative loss of a perfect absorber with that gap, a film's efficiency would be 12.6%. That is as uncertain as the absorption near the edge.", "The shift exceeds the gap that it corrects, so the strength of the absorption near the edge is uncertain. Where that absorption is strong, the index is uncertain too, even at long wavelengths. In a magnet one shift for all transitions is crude, and those within an ion's own shell, which colour many such crystals, are missing. If p, d or f levels of Tl form a band edge, spin–orbit coupling mixes them, which can brighten a weak or forbidden transition, though not one that parity forbids, and can shrink the spread between polarisations.", "The remaining notes are on the crystal's structure and ground state.", "The crystal's relaxation began in space group R-3m with 15 atoms in the primitive cell, and didn't keep that symmetry.", "The magnetic order is undecided, since the lowest states are too close to rank with confidence.", "The gap depends on the order: in r²SCAN+rVV10 and on the same k-points, another state, with a net moment of 1.0 μB per formula unit, has a gap that is 0.06 eV narrower.", "The ground state's band edges weren't searched for again with spin–orbit coupling, so its gap with that may be too wide."]}, "run_times": {"this_property": ["HSE06 single point with band energies (30 atoms, 4 k-points, bands at 4 k-points, spin-polarised): 1.9 min on 32 vCPUs (Intel Xeon).", "r²SCAN+rVV10 single point with independent-particle optics (30 atoms, 32 k-points, 345 bands, k·p interpolation between the k-points, spin-polarised): 1.9 min on 16 vCPUs (AMD EPYC).", "r²SCAN+rVV10 single point with independent-particle optics (30 atoms, 32 k-points, 1 k-point for the optics, 53 empty bands, spin-polarised): 59 s on 16 vCPUs (AMD EPYC).", "Together these used 1.8 vCPU-hours."]}}